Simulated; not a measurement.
{"formula": "BaAsSe2", "space_group": "C2", "property": "lattice thermal conductivity", "of": {"temperature_K": 300}, "method": {"name": "harmonic phonons by finite displacements in r²SCAN+rVV10", "program": "Our DFT code for the forces and phonopy 4.13 for the interpolation, with our own scripts for the force constants and sums", "known_error": "In our tests of r²SCAN, 11 of 136 crystals with a measured structure had an imaginary mode, and in 7 crystals whose lowest mode was at 20i to 73i cm⁻¹, VASP's lay within 9 cm⁻¹ of it."}, "notes": ["Wavevectors q are in the reciprocal axes of the conventional cell.", "The remaining notes are on the crystal's structure and ground state.", "The gap in r²SCAN+rVV10 is typically 20 to 30% too narrow, by our tests."], "caution": "Some of these results are doubtful; see the notes after them.", "values": {"conductivity_W_per_m_K": null}, "structure": {"cell": {"a": 12.463, "b": 6.481, "c": 6.125, "beta": 91.24}, "sites": [["Ba", "4c", 0.1818, 0, 0.2499], ["As", "4c", 0.0172, 0.5357, 0.6987], ["Se", "4c", 0.0799, 0.879, 0.7483], ["Se", "4c", 0.1743, 0.5029, 0.2437]], "relaxed_in": "r²SCAN+rVV10", "starting_structure": "a calculated one from the Alexandria database"}, "ground_state": {"method": "r²SCAN+rVV10", "program": "our DFT code", "energy_above_hull_meV_per_atom": 77, "magnetic_order": "none"}, "notes_on_the_results": {"notes": ["No conductivity was calculated, since the Boltzmann equation needs every phonon to be real.", "There are imaginary modes at 2 of the 6 wavevectors that were calculated. The lowest calculated mode is 21i cm⁻¹ at the zone-boundary point q = (1, 0, 0). It has 47% of its kinetic energy on Se, 40% on Ba and 12% on As. Se moves furthest. So the crystal would probably distort at 0 K, unless zero-point motion prevents it. Heat can make such a structure stable, which harmonic phonons can't show."]}, "run_times": {"this_property": ["Our DFT code, r²SCAN+rVV10 single point (8 atoms, 128 k-points): 33 s on 4 vCPUs (AMD EPYC).", "Our DFT code, r²SCAN+rVV10 single point, 110 runs: from 9 s (8 atoms, 128 k-points) to 30 s (16 atoms, 64 k-points) on 16 vCPUs, summing to 33 min.", "Our DFT code, r²SCAN DFPT permittivity and Born charges with their ground state (8 atoms, 72 k-points, 8×8×8 k-mesh for the density and further k-points of its own for the field's response): 2.8 min on 16 vCPUs (AMD EPYC).", "phonopy, phonon spectrum and thermal properties from given force constants (8 atoms): 2 s on 4 vCPUs (AMD EPYC).", "phonopy, phonon density of states from given force constants (8 atoms): 2 s on 4 vCPUs (AMD EPYC).", "Together these used 9.5 vCPU-hours."]}}